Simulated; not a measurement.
{"formula": "LiNbO3", "space_group": "R3c", "property": "relaxed structure and ground state", "method": {"name": "BEEF-vdW", "program": "VASP 6.6.1", "in_general": "The crystal is relaxed with density functional theory in VASP, a plane-wave PAW code, using BEEF-vdW, a nonlocal van der Waals functional that was trained on molecules, solids and surfaces, with spin. DFT starts from a learned potential's guess (PET-MAD or PET-OMat) where that lies near the starting structure, and from the starting structure too where the guess goes far. A few collinear magnetic orders are tried wherever a moment survives, and the relaxation keeps the starting symmetry unless such an order lowers it. All this is at 0 K, for perfectly ordered crystals, without zero-point energy, spin–orbit coupling or a Hubbard U. VASP gives the energies, forces and stresses, and our own optimiser moves the atoms and the cell, with the stress corrected for the finite cutoff."}, "values": {"volume_Å3_per_atom": 10.95, "density_g_per_cm3": 4.48, "formation_energy_eV_per_atom": -2.593, "band_gap_eV": 3.61, "least_direct_gap_eV": 3.72, "magnetic_order": "none"}, "structure": {"cell": {"a": 5.188, "c": 14.1}, "sites": [["Li", "6a", 0, 0, 0], ["Nb", "6a", 0, 0, 0.2195], ["O", "18b", 0.0437, 0.3412, 0.2807]], "relaxed_in": "BEEF-vdW", "starting_structure": "a measured one from the Crystallography Open Database", "before_relaxation": {"space_group": "R3c", "cell": {"a": 5.151, "c": 13.865}, "sites": [["Li", "6a", 0, 0, 0], ["Nb", "6a", 0, 0, 0.2171], ["O", "18b", 0.0478, 0.3428, 0.2812]]}}, "measured": ["Measured at 300 K: a = 5.151 Å and c = 13.865 Å (Boysen and Altorfer, Acta Crystallographica B, 1994; COD 2101175). The relaxed volume is 3.2% larger. In the measured cell, the relaxed fractional coordinates put every atom within 0.04 Å of its measured place."], "notes_on_the_results": {"notes": ["Relaxed LiNbO₃: space group R3c, 10 atoms in the primitive cell, 10.95 Å³ per atom, 4.48 g/cm³", "Neighbours: Li has 6 O (3 at 2.07 and 3 at 2.27 Å) [LiO₆ octahedron, angles 75 to 108°]. Nb has 6 O (3 at 1.88 and 3 at 2.19 Å) [NbO₆ octahedron, uneven bonds, angles 79 to 101°]. O has 2 Nb at 1.88 and 2.19 Å and 2 Li at 2.07 and 2.27 Å. The shortest Li–Nb distance is 3.09 Å, Li–Li 3.81 Å and Nb–Nb 3.81 Å.", "Formation energy: −2.593 eV per atom, from bcc Li (space group Im-3m), bcc Nb (space group Im-3m) and O₂ molecules.", "Magnetism: no moments survive from a start with parallel spins.", "Band gap (BEEF-vdW): 3.61 eV, indirect, from a point near k = (0, 0, 0.37) to a point near k = (0.26, 0.37, 1). The least direct gap is 3.72 eV, at Γ. Here k is in the reciprocal axes of the conventional cell."]}, "run_times": {"this_calculation": ["VASP, BEEF-vdW single point, 2 runs (10 atoms): 42 s (50 k-points, spin-polarised, light settings) and 59 s (6×6×6 k-mesh) on 16 vCPUs (AMD EPYC).", "The learned potential PET-OMat, finite-difference Hessian to precondition DFT's relaxation (10 atoms): 11 s on 4 vCPUs (Intel Xeon).", "VASP, BEEF-vdW relaxation (10 atoms, 50 k-points, 4 steps): 1.9 min on 16 vCPUs (AMD EPYC).", "VASP, BEEF-vdW single point with band energies (10 atoms, 108 k-points, bands at 100 k-points): 94 s on 16 vCPUs (AMD EPYC).", "Together these used 83 vCPU-minutes."]}}